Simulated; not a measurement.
{"formula": "K3NaOs2O9", "space_group": "P6_3/mmc", "property": "relaxed structure and formation energy", "method": {"name": "r²SCAN", "program": "dft", "known_error": "On oxides and halides in our tests, it missed measured formation enthalpies by 0.07 eV per atom and volumes by 1% on average. Its competing phases and elements may have used any of our builds. Put on one zero, their energies agreed within 0.13 meV per atom in nine of ten, but about one magnetic run in fifty ended in another state."}, "notes": ["A learned potential took the relaxation's first steps, and DFT finished it. No distortion of lower symmetry was looked for, except any that an order of spins or orbitals brings, so the crystal may be unstable against one.", "The values with spin–orbit coupling rest on a further run, with no atom moved and the spins started along c. All the others leave it out.", "The hull is built from a list of measured and predicted phases of these elements, in the same method. Most of those were relaxed by a learned potential and then loosely by DFT, which in a few left the potential's cell as it was.", "In our tests the cohesive energies of 22 transition metals missed by 0.4 eV per atom on average, and a compound carries its elements' errors in proportion.", "A label such as K1 counts that element's sites, in the structure's order.", "The formation energy is relative to bcc K, bcc Na, hcp Os and O₂ molecules.", "Our list of phases has no other structure of this formula, so none was compared.", "Without a U, r²SCAN can turn an insulating oxide or halide with moments into a metal.", "The magnetic orders were compared without spin–orbit coupling, which is strong on Os, and can change which is lowest.", "r²SCAN can give a metal moments that are too large, or that the real one lacks, and can choose the wrong order."], "caution": "Some of these results are doubtful; see the notes after them.", "values": {"formation_energy_eV_per_atom": -1.542, "energy_above_hull_meV_per_atom": 0, "cohesive_energy_eV_per_atom": 4.57, "band_gap_eV": 0.0, "states_at_fermi_level_per_eV_per_atom": 0.13, "unenhanced_sommerfeld_coefficient_mJ_per_K2_per_mol_of_atoms": 0.31, "density_g_per_cm3": 4.99, "volume_Å3_per_atom": 14.73, "magnetic_order": "antiferromagnetic", "kind_of_order_is_decided_in_this_method": false, "net_moment_μB_per_formula_unit": 0.0, "formation_energy_with_spin_orbit_eV_per_atom": -1.543, "band_gap_with_spin_orbit_eV": 0.0, "states_at_fermi_level_with_spin_orbit_per_eV_per_atom": 0.21, "dimensions_of_bonding": 3, "is_polar": false, "nearest_neighbours_Å": {"Os–O": 1.78, "Na–O": 2.29, "K–O": 2.9}, "neighbours": {"K1": "12 O (6 at 2.95 and 6 at 3.00 Å) [KO₁₂ anticuboctahedron]", "K2": "12 O (3 at 2.90, 6 at 3.00 and 3 at 3.23 Å) [KO₁₂ cuboctahedron]", "Na": "6 O at 2.29 Å [NaO₆ octahedron]", "Os": "6 O (3 at 1.78 and 3 at 2.01 Å) [OsO₆ octahedron, uneven bonds, angles 74 to 100°]", "O1": "2 Os at 2.01 Å (91° apart) and 4 K (2 at 2.90 and 2 at 3.00 Å)", "O2": "1 Os at 1.78 Å, 1 Na at 2.29 Å and 4 K (1 at 2.95, 2 at 3.00 and 1 at 3.23 Å)"}, "shortest_distances_of_other_pairs_Å": {"Os–Os": 2.87, "K–Os": 3.5, "K–Na": 3.58}, "lowest_mixture_of_other_formulas": [{"formula": "K2OsO5", "space_group": "P6_3/m", "share_of_atoms": 0.533, "formation_energy_eV_per_atom": -1.501, "structure_is_from": "the Materials Project"}, {"formula": "K2OsO4", "space_group": "Amm2", "share_of_atoms": 0.233, "formation_energy_eV_per_atom": -1.574, "structure_is_from": "our own calculations"}, {"formula": "Na2OsO4", "space_group": "Pba2", "share_of_atoms": 0.233, "formation_energy_eV_per_atom": -1.529, "structure_is_by_analogy": true}], "energy_above_that_mixture_meV_per_atom": -18}, "measured": ["Measured at an unlisted temperature: a = 6.000 Å and c = 14.305 Å (Mogare et al., Journal of Solid State Chemistry, 2012; COD 1562973). The relaxed volume is 0.9% smaller. In the measured cell, the relaxed fractional coordinates put every atom within 0.06 Å of its measured place.", "Measured: volume 14.87 Å³/atom (293 K, diffraction)."], "structure": {"cell": {"a": 5.971, "c": 14.316}, "sites": [["K", "2b", 0, 0, 0.25], ["K", "4f", "1/3", "2/3", 0.1061], ["Na", "2a", 0, 0, 0], ["Os", "4f", "1/3", "2/3", 0.6496], ["O", "6h", 0.531, 0.062, 0.25], ["O", "12k", 0.1814, 0.3628, 0.5912]], "relaxed_in": "r²SCAN", "before_relaxation": {"source": "a measured one from the Crystallography Open Database", "space_group": "P6_3/mmc", "cell": {"a": 6, "c": 14.305}, "sites": [["K", "2b", 0, 0, 0.25], ["K", "4f", "1/3", "2/3", 0.11], ["Na", "2a", 0, 0, 0], ["Os", "4f", "1/3", "2/3", 0.6495], ["O", "6h", 0.5305, 0.061, 0.25], ["O", "12k", 0.1834, 0.3668, 0.5916]]}}, "notes_on_the_results": {"notes": ["The states at the Fermi level are averaged over about 0.1 eV. Its bands overlap so little that this average may be what gives it most of them, so they and the Sommerfeld coefficient are only rough.", "Through its 6 O, Na shares corners with 6 Os. Through its 6 O, Os shares a face with 1 Os, and corners with 3 Na. That count leaves out K.", "The relaxed crystal is itself among the listed phases, one from the Materials Project, and the Materials Project or the COD lists a sample in its space group.", "The magnetic order is undecided, since the lowest states are too close to rank with confidence.", "In its magnetic order, a distortion strains the crystal by up to 0.5% and shifts atoms by up to 0.09 Å, which is averaged out in the structure that is given.", "Any gap is under 0.05 eV, as the valence and conduction bands touch or nearly do.", "With spin–orbit coupling any gap is at most 0.03 eV."]}, "run_times": {"relaxation_and_ground_state": ["r²SCAN single point, 3 runs (30 atoms): from 13 s (108 k-points, light settings) to 25 s (32 k-points, spin-polarised) on 4 vCPUs (AMD EPYC), summing to 62 s.", "r²SCAN single point, 17 runs (spin-polarised): from 11 s (30 atoms, 108 k-points, light settings) to 2.0 min (60 atoms, 200 k-points) on 16 vCPUs (AMD EPYC), summing to 9.7 min.", "r²SCAN relaxation, 6 runs (spin-polarised): from 24 s (30 atoms, 50 k-points, 6 steps) to 3.0 min (60 atoms, 48 k-points, 13 steps) on 16 vCPUs (AMD EPYC), summing to 9.4 min.", "r²SCAN single point, 3 runs (30 atoms, spin-polarised, light settings): from 88 s (108 k-points) to 4.8 min (50 k-points) on 16 vCPUs (AMD EPYC), summing to 10 min.", "r²SCAN single point with band energies, 3 runs (60 atoms, 200 k-points, spin-polarised): from 2.9 min (bands at 22 k-points) to 4.2 min (bands at 86 k-points) on 16 vCPUs (AMD EPYC), summing to 11 min.", "r²SCAN single point with density of states (60 atoms, 30 k-points, 240-point k-mesh for the density of states, spin-polarised): 5.5 min on 16 vCPUs (AMD EPYC).", "r²SCAN+SOC single point with density of states (60 atoms, 30 k-points, 240-point k-mesh for the density of states): 55 min on 16 vCPUs (AMD EPYC).", "r²SCAN+SOC single point with band energies (60 atoms, 30 k-points, bands at 14 k-points): 3.4 min on 16 vCPUs (AMD EPYC).", "Together these used 28 vCPU-hours."]}}